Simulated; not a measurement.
{"formula": "Ca3(BO3)2", "space_group": "R-3c", "property": "point defect", "of": {"defect": "Cl on O's site"}, "method": {"name": "r²SCAN supercell at one k-point, searched from several starting structures in PBEsol, relaxed in VASP, given its energies by single points in our DFT code, corrected for its size, and set against HSE06's band edges", "program": "VASP 6.6.1 for the supercells' structures, with our DFT code for their energies, our DFT code for the band edges and the permittivity, and pydefect 0.10.1 for the correction", "known_error": "Twenty donors' levels were 0.15 eV from measured ones on average, but the seven deeper than 0.1 eV were 0.4 off and the worst 1.4; formation energies were 0.5 eV off for Schottky and Frenkel pairs, nearly all in halides, and a like calculation of neutral oxygen vacancies was 0.8 eV off. All those tests but the oxygen vacancies' had VASP's energies for the supercells, and not our DFT code's. The cells weren't relaxed again in our DFT code, which would usually change the energies only slightly. A capture's relaxation and emission peak are more sensitive to that."}, "notes": ["Charges from +1 to −1 were calculated, in a supercell of 88 atoms whose images lie 10.7 Å apart. There, at one mean-value k-point, away from Γ, VASP relaxed ten defect structures with PBEsol, and then, with r²SCAN, the best at each charge that the defect held. A relaxation stops, often at its first step in the second functional, once it is predicted to gain under 4 meV more in the first or 8 meV in the second, and that gain is counted. One that runs out of steps may have up to 50 meV left. The size correction (after Kumagai and Oba) uses a static permittivity of 9.1 to 12.4 by axis.", "The remaining notes are on the crystal's structure and ground state.", "The gap in r²SCAN is typically 20 to 30% too narrow, by our tests."], "caution": "Some of these results are doubtful; see the notes after them.", "structure": {"cell": {"a": 8.624, "c": 11.773}, "sites": [["Ca", "18e", 0.3586, 0, 0.25], ["B", "12c", 0, 0, 0.1174], ["O", "36f", 0.0129, 0.1663, 0.385]], "relaxed_in": "r²SCAN", "starting_structure": "a measured one from the Crystallography Open Database"}, "values": {"host_band_gap_eV": 6.75, "stable_charges": [1, -1], "transition_levels": [{"charges": "+1/-1", "above_valence_band_eV": 4.53, "below_conduction_band_eV": 2.23}], "formation_energy_with_fermi_level_at_valence_band_top_eV": {"+1": -0.82, "0": 4.06, "-1": 8.23}, "formation_energy_with_fermi_level_in_mid_gap_eV": 2.56, "growth_for_these_energies": {"favours_the_defect": "most", "chemical_potentials_from_elements_at_0_K_eV": {"Cl": -3.02, "O": -4.46}, "in_equilibrium_with": ["solid CaB₆ from the Materials Project", "solid B₆O from the Materials Project", "solid Ca₂(BO₃)Cl from the Materials Project"]}, "capture_of_a_carrier": {"charge_before": -1, "captures": "hole", "zero_phonon_line_eV": 4.18, "relaxation_energy_eV": 1.93, "mean_phonon_energy_meV": 94, "huang_rhys_factor": 20.5, "classical_barrier_to_nonradiative_capture_eV": 0.66, "emission_peak_if_radiative_eV": 2.25, "emission_width_at_300_K_eV": 1.03}}, "ground_state": {"method": "r²SCAN", "program": "our DFT code", "energy_above_hull_meV_per_atom": 0, "magnetic_order": "none"}, "notes_on_the_results": {"notes": ["Aligned by the mean electrostatic potential, HSE06's valence-band top lies 0.81 eV below r²SCAN's, and its conduction-band bottom 0.28 eV above r²SCAN's, whose gap is 5.66 eV with the supercell's settings. Unless it is said below, a deep level stays put while those edges move, so its depth changes by that edge's shift.", "The formation energies and levels are from single points in our DFT code with r²SCAN, at the same k-point, on the structures that VASP relaxed: the perfect cell's and the defect's at charges of +1, 0 and −1. The elements' energies are our DFT code's too, as the chemical potentials are. The structures, the spins, the orbitals that decide which states count and the relaxation that follows a capture are VASP's. So are r²SCAN's own gap and band edges above, and the energy by which the perfect crystal traps a carrier, which therefore compares only roughly with the energies here.", "The level (+1/−1) takes more than one electron at once (negative U), and there the charge 0 lies 0.35 eV higher.", "At a charge of +1, it has 1 B at 1.91 Å and 3 Ca at 2.62 to 2.66 Å, where O had 1 B at 1.38 Å and 3 Ca at 2.34 to 2.43 Å. At a charge of −1, it has 4 Ca at 2.53 to 2.58 Å, 1 B at 2.61 Å and 4 O at 2.75 to 2.98 Å, where O had 1 B at 1.38 Å, 4 Ca at 2.34 to 2.72 Å and 4 O at 2.39 to 3.03 Å, and lies 0.6 Å off the site, and one B atom has moved 1.0 Å away from the defect's site.", "At a charge of −1 the defect can capture a hole from the valence-band top, which frees 4.18 eV. The atoms then move, by 2.8 amu^½ Å in mass-weighted distance, and give 1.93 eV to phonons, so the emission peaks at 2.25 eV. Of that relaxation, 0.39 eV is the correction for the cell's size, mostly for the ions' polarisation beyond it. The motion and its forces are only those within the cell. By the forces that set off that motion, the phonons' mean energy is 94 meV, and so the Huang–Rhys factor is 20. That makes the band 1.00 eV wide at half its height in the cold, and 1.03 eV at 300 K. The two states' parabolas cross 0.66 eV up, which is the classical barrier to capture without light. Any error in HSE06's gap passes into these energies. This capture is at the level (0/−1), 4.18 eV above the valence-band top and 2.58 eV below the conduction-band bottom. That isn't among the levels above, since the state at a charge of 0 misses being stable by 0.35 eV where it comes nearest. In that state, with one unpaired electron and 48% of the atoms' spin on one B, it has 1 B at 2.37 Å, 4 Ca at 2.52 to 2.66 Å and 1 O at 2.77 Å, where O had 1 B at 1.38 Å, 4 Ca at 2.34 to 2.72 Å and 1 O at 2.79 Å, and lies 0.5 Å off the site. Stiff modes rule the phonons' mean energy, so the Huang–Rhys factor is a lower bound. The hole is taken from its band's edge, though by this method it first traps itself in this crystal, by 0.70 eV, which would lower the zero-phonon line by as much. In our tests in GaN, this method's emission peaks were 0.15 to 0.9 eV too low.", "Cl₂ and O₂ are taken as no richer than at 1000 K and 1 bar, and all else is at 0 K. With the Fermi level less than 0.82 eV above the valence-band top its energy is below zero, so it would form until it had pushed the Fermi level back. The supercell's shape and volume were held, and the strain around this Cl reaches its images, so the formation energies may be too high or too low.", "Only the nearest neighbours are listed, so longer bonds may be left out. HSE06 often makes so wide a gap too narrow, by a few tenths of an eV or, in the widest, by over 2 eV, so levels may lie further from one edge or both than is given, and one just inside the true gap may be missed. The edges' error also passes into the formation energies of charged states, and of those with a shallow or localised carrier.", "The remaining notes are on the crystal's structure and ground state.", "Learned potentials relaxed some other structures of this formula and put them higher, and DFT didn't calculate them, so one may still be lower."]}, "run_times": {"this_property": ["Our DFT code, r²SCAN single point, 5 runs: from 4 s (22 atoms, 50 k-points) to 50 s (88 atoms, 1 k-point, spin-polarised) on 4 vCPUs, summing to 2.3 min.", "Our DFT code, HSE06 single point with band energies (22 atoms, 3×3×3 k-mesh, bands at 1 k-point): 49 s on 16 vCPUs (AMD EPYC).", "Our DFT code, r²SCAN single point with band energies (22 atoms, 108 k-points, bands at 4 k-points): 10 s on 4 vCPUs (AMD EPYC).", "Our DFT code, r²SCAN DFPT Γ-point phonons, permittivity and Born charges with their ground state (22 atoms, 50 k-points, further k-points of its own for the field's response): 35 s on 16 vCPUs (AMD EPYC).", "pydefect, finite-size charge corrections, 10 runs: 2 to 4 s each on 4 vCPUs, summing to 28 s.", "Its runs, timed or not, include those on the perfect crystal, and any on an element, but not those behind its hull of competing phases."]}}